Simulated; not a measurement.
{"property": "XPS core-level shifts at a defect", "host": "bulk 2H-WS₂", "formula": "WS2", "space_group": "P6_3/mmc", "defect": "Se on a site of S", "symbol": "Se_S(0)", "charge": 0, "series": ["Core-level shifts of the host's atoms around a guest on a site of S in bulk 2H-WS₂"], "method": "Every value is calculated by DFT, and not measured, in the plane-wave PAW program VASP 6.6.1. The cell has 120 sites, on the measured lattice (Schutte et al., Journal of Solid State Chemistry, 1987, doi:10.1016/0022-4596(87)90057-0), with one mean-value k-point, a cutoff of 320 eV and the PAW files S_GW, Se_GW and W_sv. The start is the lowest state of this charge in an earlier search of many sites, shapes and spins, in r²SCAN and HSE06. Its relaxation is in the meta-GGA r²SCAN, as a closed shell. That state's bonds, charges and core levels are used to choose at most three atoms, within 5.5 Å of the defect. On that structure, r²SCAN, the screened hybrid HSE06 and the GGA PBEsol give each one's binding energy as the difference of two total energies (ΔSCF), without and with a whole core hole. Its electron leaves the cell, the valence electrons relax, and the atoms and the other core electrons are held. The hole has no spin, and there is no spin–orbit coupling. Such an energy holds a constant of the PAW file, so only its shift is given, from a reference in the same supercell. Our own code aligns each cell with the perfect one by its far atoms' core levels, and takes out the potential of a charged defect's images, as Kumagai and Oba's point charges (Phys. Rev. B 89, 195205) in the crystal's calculated static permittivity. Bader charges are from critic2, with the smooth valence density summed in the whole density's basins, so they can differ from all-electron ones. The warm-ups start from neutral atoms' density, which in a charged cell draws a harmless warning from VASP's mixer (BRMIX).", "definitions": "A positive shift is to a higher binding energy. It's that between two peaks of one sample, with one Fermi level, in the limit of few defects. A defect that moves the Fermi level also moves all the peaks together, which isn't counted. A charged defect's own potential is counted, with no screening by free carriers or by a nearby defect of the other sign. The initial-state part is from the Kohn–Sham core level in the ground state, and the screening part is the rest, which is negative where the electrons screen the hole better than at the reference. The final state is the one that an SCF with a closed shell reached, and there are no satellites, widths or intensities. Few atoms lie beside a dilute defect, so a shift doesn't show that its peak could be seen. A small v is a vacancy.", "lab_check": "This method missed its lab check, whose mark was a mean miss of 25%. On 36 shifts of a host's atom with one or two known bonds changed, r²SCAN's mean miss was 0.63 eV, or 56% of the measured shifts' mean size (59% in HSE06 and 52% in PBEsol). Of the 34 that were measured at 0.3 eV or more, it gave 33 the right sign and 1 almost no shift, but it gave the smaller shift of Si–H in silicon the wrong sign. All are lines of O, C, Si, Ge or As, so no metal's line was checked, and none was measured at a lone defect in a bulk crystal. They are of the same bond at a surface, at an interface or in a film, where its strain, screening and charge differ. Our shift was too large in 13 of the 14 where our defect was charged (mostly O–H), and too small in 15 of the 22 where it was neutral. On 6 shifts between two forms of a guest, mostly in heavily doped or implanted samples, r²SCAN's mean miss was 2.55 eV (89%), with every sign right. Most of that miss is from two shifts in SiO₂ between forms of opposite charge, which it made about 2.5 times too large.", "known_error": "In our tests in r²SCAN, a cell about twice as large moved 35 shifts at 16 charged defects by a mean 0.02 eV (1.5% of their mean size) and at most 0.08, and 12 shifts at 6 neutral ones by a mean 0.04 eV (6%) and at most 0.15, at a deep defect in silicon. A cutoff of 600 eV with harder PAW files for the light elements moved 20 shifts by a mean 0.01 eV (0.7%). Like atoms' core levels in the perfect cells differ by up to 0.04 eV, and mostly by under 0.01, so a shift of under 0.1 eV means little. Searching 61 defects again, with three times the random moves, found a lower state at 7 of their 183 stable charges (4%).", "notes": ["Se's own line isn't given, as this defect is the reference for Se's other forms in this crystal.", "In our tests on a few gas molecules, the frozen core of this PAW file for S made S 2p shifts about 6% larger than all-electron ΔSCF's in PySCF."], "lines": [{"line": "W 4f", "atom": "W3", "which": "the W whose bonds the defect changes most, or one of several such, which is on or near a site of its own, 2.5 Å from the nearest part of the defect", "neighbours_in_r²SCAN": "5 S at 2.40 Å and 1 Se at 2.52 Å", "Bader_charge_in_r²SCAN_e": 1.3, "against": "the line of W in the perfect crystal", "shift_eV": {"r²SCAN": -0.07, "HSE06": -0.07, "PBEsol": -0.06}, "agreement_between_methods": "The three methods agree that it's within 0.1 eV of zero. They span 0.01 eV.", "parts_in_r²SCAN_eV": {"initial_state": -0.06, "screening": -0.01}, "alignment_and_images_included_in_r²SCAN_eV": 0.0, "reference_sites_in_r²SCAN": [{"neighbours": "6 S at 2.40 Å", "Bader_charge_e": 1.36}]}, {"line": "S 2p", "atom": "S12", "which": "of the S at and around the defect, the one with the largest initial-state shift, which is on or near a site of its own, 3.4 Å from the nearest part of the defect", "neighbours_in_r²SCAN": "3 W at 2.40 Å", "Bader_charge_in_r²SCAN_e": -0.69, "against": "the line of S in the perfect crystal", "shift_eV": {"r²SCAN": 0.02, "HSE06": 0.03, "PBEsol": 0.03}, "agreement_between_methods": "The three methods agree that it's within 0.1 eV of zero. They span 0.01 eV.", "parts_in_r²SCAN_eV": {"initial_state": 0.02, "screening": 0.0}, "alignment_and_images_included_in_r²SCAN_eV": 0.0, "reference_sites_in_r²SCAN": [{"neighbours": "3 W at 2.40 Å", "Bader_charge_e": -0.68}]}], "structure_in_r²SCAN": {"shape": "One Se lies on a 3-fold site of S, with 3 W at 2.52 Å and 6 S at 3.17 Å.", "largest_force_eV_per_Å": 0.01, "triplet_above_the_closed_shell_at_this_structure_and_k_point_eV": 1.39, "nearest_and_most_shifted_atoms": {"columns": "atom, x, y and z (Å from the defect's middle), Bader charge (e), and initial-state shift (eV; S 2p and W 4f) from its own site in the perfect crystal, or for one of the defect's own atoms from its reference", "rows": ["Se1 0.000 0.000 0.000 -0.46 –", "W2 0.000 1.839 -1.720 +1.30 -0.06", "W3 1.592 -0.920 -1.720 +1.30 -0.06", "W4 -1.593 -0.920 -1.720 +1.30 -0.05", "S5 -1.584 2.744 -0.161 -0.68 +0.00", "S6 1.584 -2.744 -0.161 -0.68 +0.00", "S7 3.169 0.000 -0.161 -0.68 +0.00", "S8 1.585 2.745 -0.161 -0.68 +0.00", "S9 -3.169 0.000 -0.161 -0.68 +0.00", "S10 -1.585 -2.745 -0.161 -0.68 +0.00", "S11 -0.001 -0.001 -3.260 -0.69 -0.02", "S12 1.574 -0.912 2.879 -0.69 +0.02", "S13 -0.006 1.824 2.879 -0.69 +0.02", "S14 -1.586 -0.912 2.878 -0.69 +0.02", "W15 3.155 1.821 -1.728 +1.35 -0.02", "W16 -3.155 1.821 -1.727 +1.35 -0.01", "S17 1.577 2.731 -3.295 -0.68 -0.02", "S18 3.153 0.000 -3.295 -0.68 -0.02"]}, "primitive_cell_Å": ["3.1530 0.0000 0.0000", "-1.5765 2.7306 0.0000", "0.0000 0.0000 12.3230"], "supercell_matrix": [[0, -4, 0], [1, 0, 1], [-5, -3, 0]], "nearest_image_Å": 12.6}, "run_times": ["r²SCAN relaxation in VASP, with core levels and a triplet's single point (120 atoms): 406 s on 16 vCPUs (Intel Xeon).", "r²SCAN relaxation of the perfect cell in VASP, with core levels (120 atoms): 368 s on 16 vCPUs (AMD EPYC).", "r²SCAN single point in VASP, and its Bader charges in critic2, 2 runs (120 atoms): 127 to 146 s each on 16 vCPUs (AMD EPYC).", "r²SCAN single points without a core hole and with each, in VASP, from a semilocal warm-up, 3 runs (120 atoms): 343 to 639 s each on 16 vCPUs (AMD EPYC, Intel Xeon).", "HSE06 single point without a core hole, in VASP, from a semilocal warm-up, 2 runs (120 atoms): 841 to 1,051 s each on 16 vCPUs (AMD EPYC, Intel Xeon).", "HSE06 single point with a core hole, in VASP, from a semilocal warm-up, 4 runs (120 atoms): 912 to 1,560 s each on 16 vCPUs (AMD EPYC, Intel Xeon).", "PBEsol single points without a core hole and with each, in VASP, from a semilocal warm-up, 3 runs (120 atoms): 160 to 398 s each on 16 vCPUs (AMD EPYC, Intel Xeon).", "PBEsol single point without a core hole, in VASP, from a semilocal warm-up (120 atoms): 90 s on 16 vCPUs (Intel Xeon)."]}